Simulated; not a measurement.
{"material": "amorphous TiO₂", "defect": "interstitial Na", "method": "These results are calculated by density functional theory, in the hybrid HSE06 unless a key names another functional. The film is modelled by 6 periodic cells, with no surface, which were chosen from 8 for a low energy and a wide gap. First the learned potential PET-MAD-S 1.6 quenched them from the melt at about 50 K/ps, with springs to keep hot anions from pairing. r²SCAN then aged each by keeping whichever of over 100 local disturbances lowered it, and r²SCAN+rVV10 relaxed it to zero stress. Plain r²SCAN then relaxed its atoms once more. Each site is a random hollow of a cell. The film only relaxes about the defect, and isn't melted or annealed with it, so an impurity that was there during growth may be bonded otherwise. The search can move the defect by a bond or more, and to another place at each charge. Our plane-wave PAW DFT code relaxed each charge at fixed volume and spin, first in r²SCAN (500 eV) from distorted starts and from the neighbouring charges' structures, and then in HSE06 (450 eV) from the best of those, at Γ. Spin–orbit coupling and zero-point motion are left out. Charged cells have Kumagai and Oba's correction, and vertical levels that of Gake et al., both in our own code, with the film's dielectric constants from perturbation theory in r²SCAN, at Γ in one to three of its cells.", "known_error": "In our tests, mostly on vacancies, H and main-group guests in oxides and nitrides, a site's thermodynamic level in HSE06 moved by 0.05 eV in VASP at the same structures (root mean square), by 0.2 in a cell four times as large, and by 0.2 with 60% more starts, which moved a mean of six sites by 0.1. Most hardly moved, and a few by 1 eV or more. Those starts moved HSE06's vertical levels by 0.4 eV, and formation energies in both HSE06 and r²SCAN by 0.2, apart from two sites in Si₃N₄. Where we compared them, HSE06's gaps of such cells lay from about 1.5 eV under measured ones (SiO₂ and AlN) to about 1 over (Nb₂O₅), so whether a level near an edge is in a real film's gap isn't settled.", "check_against_measurements": "In HSE06, eleven vertical levels in amorphous oxides were 0.9 eV from measured absorption, photoemission and detrapping energies (root mean square), which misses our bar of 0.6, though an absorption also has the attraction that these leave out. The error in a change was 1.2 eV, against 2.1 for predicting none. HSE06's thermodynamic levels in two silicate glasses failed against redox potentials in melts: under 80% of pairs were in order, and changes were worse than predicting none. A melt compensates each charge and these cells don't, and the errors follow the defect's charge, by about 1 eV for each unit.", "definitions": "A level is the Fermi level at which two relaxed charges are equal in energy, whatever barrier lies between them. A vertical level keeps the atoms of its first charge, and has no attraction between electron and hole. Each method's edges are its own highest filled and lowest empty levels of the same cell with nothing added. They can be tail states, and they and the film's own traps can lie on the miscoordinated atoms that a fast quench leaves. U is the level at which a charge gains an electron less that at which it loses one. It is given only at sites where every carrier is on or beside the defect, and the spin on the Na changes in both steps with no bond between anions made or broken, so its mean needn't be the difference of the mean levels. A carrier counts as spread if under about half of it lies in a sphere of 15 atoms' volume. So small a cell can't hold a shallow, hydrogen-like state. A state with no unpaired electron is spin-restricted. Each method has its own state of each charge, which is the lowest that it found, except that one with a spread carrier has to be 0.7 eV lower to count, and one with a carrier trapped elsewhere 0.5 eV. Charges that weren't tried can be lower, as the film itself can trap further carriers. A bond is any contact within 0.45 Å of the covalent radii's sum that no third atom bridges at over 80°. Formation energies have the Fermi level at the method's own valence edge, and exchange atoms with bcc Na. They leave out what the glass itself gained, where undoing the defect shows a gain. If the Na held all the change, its formal valence would be the charge. An atom's spin or share is that in its Voronoi cell.", "charges_tried": ["+1", "0"], "site": "4 of 6", "place_angstrom": [4.99, 0.25, 2.69], "the_host_cells_atoms_by_number_of_bonds_in_r2scan": {"O": {"2": 16, "3": 46, "4": 10}, "Ti": {"4": 2, "5": 7, "6": 22, "7": 5}}, "structure_before_relaxing_made_from_the_r2scan_host": {"lattice_angstrom": [[10.589, 0.21, 0.247], [0.209, 10.843, 0.093], [0.248, 0.098, 10.787]], "positions_angstrom": {"O1": [4.36, 4.48, 0.69], "O2": [4.4, 3.55, 3.91], "O3": [6.6, 5.68, 9.8], "O4": [8.26, 1.69, 6.59], "O5": [0.23, 1.23, 9.55], "O6": [7.53, 3.65, 0.26], "O7": [5.27, 7.75, 9.95], "O8": [6.3, 8.4, 4.4], "O9": [2.71, 1.0, 9.96], "O10": [9.65, 1.86, 1.42], "O11": [5.15, 6.38, 3.42], "O12": [9.17, 4.1, 5.79], "O13": [9.73, 1.47, 4.36], "O14": [2.16, 7.64, 7.29], "O15": [6.7, 1.44, 4.33], "O16": [5.92, 8.26, 1.43], "O17": [1.65, 4.91, 0.65], "O18": [1.21, 3.0, 5.16], "O19": [9.97, 8.36, 7.82], "O20": [5.02, 11.01, 8.32], "O21": [1.53, 2.36, 2.55], "O22": [9.52, 4.67, 0.93], "O23": [6.15, 6.33, 6.13], "O24": [5.36, 10.74, 5.59], "O25": [3.48, 8.51, 4.7], "O26": [8.58, 3.46, 3.26], "O27": [1.55, 10.95, 1.4], "O28": [8.72, 2.81, 9.04], "O29": [8.7, 8.13, 2.75], "O30": [2.65, 4.91, 3.05], "O31": [4.94, 8.17, 7.07], "O32": [1.84, 6.01, 9.26], "O33": [10.25, 10.26, 3.14], "O34": [4.23, 5.68, 8.46], "O35": [10.91, 2.48, 7.53], "O36": [5.1, 2.55, 6.89], "O37": [10.17, 9.68, 0.49], "O38": [9.34, 7.13, 9.93], "O39": [0.26, 6.91, 0.8], "O40": [6.67, 3.71, 5.25], "O41": [6.74, 1.2, 0.63], "O42": [2.88, 9.31, 10.65], "O43": [2.73, 1.71, 7.47], "O44": [11.11, 8.79, 5.41], "O45": [5.82, 2.89, 9.52], "O46": [7.45, 5.16, 7.65], "O47": [3.3, 1.69, 4.91], "O48": [8.9, 10.67, 8.82], "O49": [8.42, 9.99, 5.31], "O50": [7.3, 6.3, 1.31], "O51": [4.2, 1.84, 1.37], "O52": [4.95, 10.31, 0.23], "O53": [2.67, 10.22, 6.71], "O54": [0.58, 3.67, 9.79], "O55": [10.02, 5.3, 8.28], "O56": [1.89, 4.13, 7.5], "O57": [6.98, 10.3, 2.7], "O58": [10.8, 6.26, 3.55], "O59": [3.26, 3.32, 9.47], "O60": [7.68, 5.84, 3.73], "O61": [0.97, 5.72, 5.89], "O62": [1.43, 8.18, 2.59], "O63": [10.82, 11.07, 6.74], "O64": [1.62, 10.93, 4.31], "O65": [6.15, 3.85, 2.23], "O66": [8.93, 6.74, 6.02], "O67": [0.88, 9.55, 8.85], "O68": [3.35, 6.85, 1.35], "O69": [7.35, 7.69, 8.48], "O70": [3.64, 5.91, 5.79], "O71": [7.95, 9.17, 10.67], "O72": [3.68, 9.83, 2.31], "Ti73": [6.67, 10.25, 0.93], "Ti74": [4.72, 7.19, 5.14], "Ti75": [4.5, 4.93, 2.55], "Ti76": [3.33, 4.97, 10.17], "Ti77": [9.33, 1.34, 7.91], "Ti78": [10.54, 7.0, 5.12], "Ti79": [0.19, 1.1, 2.45], "Ti80": [3.29, 0.39, 0.86], "Ti81": [7.06, 7.41, 10.6], "Ti82": [7.59, 5.26, 5.56], "Ti83": [10.26, 8.7, 2.05], "Ti84": [9.67, 3.01, 10.75], "Ti85": [5.87, 6.61, 8.03], "Ti86": [2.47, 3.14, 3.86], "Ti87": [4.48, 9.92, 6.96], "Ti88": [1.69, 1.22, 5.97], "Ti89": [2.62, 5.83, 7.33], "Ti90": [1.63, 6.22, 1.99], "Ti91": [8.24, 2.57, 4.84], "Ti92": [4.11, 8.37, 0.59], "Ti93": [1.15, 9.03, 7.07], "Ti94": [7.24, 4.03, 9.18], "Ti95": [2.43, 9.41, 3.56], "Ti96": [5.74, 2.72, 0.76], "Ti97": [8.95, 6.79, 8.0], "Ti98": [1.48, 10.5, 10.35], "Ti99": [6.82, 10.24, 4.49], "Ti100": [10.8, 4.31, 6.84], "Ti101": [9.6, 9.2, 9.55], "Ti102": [10.9, 5.87, 10.48], "Ti103": [1.59, 2.42, 8.87], "Ti104": [5.2, 2.29, 5.07], "Ti105": [4.44, 1.93, 8.4], "Ti106": [7.01, 7.44, 2.92], "Ti107": [10.11, 10.49, 5.02], "Ti108": [7.96, 4.62, 2.05], "Na109": [4.99, 0.25, 2.69]}}, "gap_in_hse06_ev": 4.23, "gap_in_r2scan_ev": 2.96, "levels": [{"charges": "+1/0", "above_valence_edge_in_hse06_ev": 3.41, "below_conduction_edge_in_hse06_ev": 0.82, "above_valence_edge_in_r2scan_ev": 2.84, "notes_on_hse06": ["Here a carrier lies mainly on the film's atoms beyond the defect's first neighbours at charge 0, in a trap that the film has anyway or that the defect made."]}], "states_in_hse06": [{"charge": "+1", "unpaired_electrons": 0, "lowest_of_the_charges_tried_at_fermi_levels": "below 3.41 eV", "formation_energy_in_r2scan_ev": -3.77, "correction_included_in_hse06_ev": 0.16, "bonds_of_the_added_Na": "O at 2.23, O at 2.28, O at 2.33, O at 2.36, O at 2.48, O at 2.52 Å", "unpaired_electrons_tried_in_either_method": [0], "starts": {"HSE06": 1, "r²SCAN": 6}, "largest_force_ev_per_angstrom": 0.037, "relaxed_positions_of_atoms_that_moved_over_0.15_angstrom": {"O15": [6.55, 1.51, 4.52], "O24": [5.34, 10.44, 5.57], "O29": [8.61, 8.26, 2.65], "O36": [5.08, 2.69, 6.97], "O57": [6.7, 10.4, 2.82], "O58": [10.78, 6.41, 3.57], "Ti82": [7.71, 5.37, 5.55], "Ti99": [6.85, 10.09, 4.58], "Ti104": [5.29, 2.65, 5.16], "Na109": [4.5, 0.66, 3.32]}}, {"charge": "0", "unpaired_electrons": 1, "carriers": "some trapped elsewhere in the film", "lowest_of_the_charges_tried_at_fermi_levels": "above 3.41 eV", "formation_energy_in_r2scan_ev": -0.93, "bonds_of_the_added_Na": "O at 2.22, O at 2.22, O at 2.33, O at 2.34, O at 2.46, O at 2.56 Å", "atoms_with_most_spin": [{"atom": "Ti88", "spin": 0.86, "from_the_added_atom_angstrom": 3.8, "bonds": "O at 1.98, O at 2.07, O at 2.10, O at 2.10, O at 2.16, O at 2.20, O at 2.28 Å"}], "other_minima": [{"uncorrected_energy_over_this_in_hse06_ev": 0.26, "unpaired_electrons": 1}], "unpaired_electrons_tried_in_either_method": [1], "starts": {"HSE06": 2, "r²SCAN": 14}, "largest_force_ev_per_angstrom": 0.033, "relaxed_positions_of_atoms_that_moved_over_0.15_angstrom": {"O2": [4.4, 3.75, 3.9], "O15": [6.58, 1.5, 4.51], "O24": [5.33, 10.44, 5.56], "O29": [8.61, 8.24, 2.65], "O36": [5.17, 2.72, 6.96], "O47": [3.48, 1.82, 4.86], "O57": [6.7, 10.38, 2.81], "Ti80": [3.23, 0.34, 0.72], "Ti99": [6.85, 10.11, 4.58], "Ti104": [5.27, 2.63, 5.15], "Na109": [4.5, 0.6, 3.31]}}]}